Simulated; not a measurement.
{"formula": "CeMgCl6", "space_group": "C2/m", "property": "effective masses", "method": {"name": "r²SCAN+rVV10 without spin–orbit coupling or phonons, as the bare bands' conductivity masses, averaged over each edge's carriers at 300 K", "program": "The DFT code and BoltzTraP2 26.3.1"}, "notes": ["A carrier's mass is the harmonic mean over directions.", "The distance to the next band is the least at one k-point, among the states within 0.1 eV of the edge.", "Values are capped at 50 mₑ. A heavier mass is only rough, and the interpolation's noise can make it far too light.", "Coordinates of k are in the reciprocal axes of the conventional cell.", "The remaining notes are on the crystal's structure and ground state.", "The gap of a halide in r²SCAN+rVV10 is typically 25 to 35% too narrow, by our tests."], "caution": "Some of these results are doubtful; see the notes after them.", "structure": {"cell": {"a": 6.381, "b": 10.874, "c": 6.374, "beta": 107.08}, "sites": [["Ce", "2a", 0, 0, 0], ["Mg", "2d", 0, 0.5, 0.5], ["Cl", "4i", 0.2516, 0, 0.7431], ["Cl", "8j", 0.2346, 0.3408, 0.7388]], "relaxed_in": "r²SCAN+rVV10", "starting_structure": "a calculated one from the Alexandria database"}, "values": {"electron_mass_mₑ": "over 50", "electron_masses_by_direction_mₑ": {"at 16° from [10−1]": "over 50", "along b": "over 50", "at 16° from [101]": "over 50"}, "electron_mass_within_layers_mₑ": "over 50", "electron_density_of_states_mass_mₑ": 46, "effective_density_of_conduction_states_at_300_K_per_cm3": 7.9e+21, "conduction_bottom_at": "zone-boundary point k = (0.5, 0.5, −0.5)", "distance_to_the_next_conduction_band_eV": 0.08, "hole_mass_mₑ": 2.5, "hole_masses_by_direction_mₑ": {"along [10−1]": 1.4, "along [101]": 3.1, "along b": 7.1}, "hole_mass_within_layers_mₑ": 1.9, "hole_density_of_states_mass_mₑ": 4.3, "effective_density_of_valence_states_at_300_K_per_cm3": 2.2e+20, "valence_top_at": "near k = (0.57, 0, −0.59)", "distance_to_the_next_valence_band_eV": 0.14}, "ground_state": {"method": "r²SCAN+rVV10", "program": "dft", "energy_above_hull_meV_per_atom": 53, "magnetic_order": "none"}, "notes_on_the_results": {"notes": ["The conduction band comes within 0.02 eV of its bottom at a point near k = (0.57, 0, −0.59) too.", "Electrons, whose edge lies at the zone-boundary point k = (0.5, 0.5, −0.5): 1300 mₑ at 16° from [10−1], 2200 along b and 2500 at 16° from [101], with a harmonic mean of 1800. Within the layers the mass runs from 1300 mₑ at 16° from [10−1] to 2500 at 16° from [101], with a harmonic mean of 1700. Their band comes within 0.02 eV of that edge at a point near k = (0.57, 0, −0.59), where the gap counts as direct. Their density-of-states mass, with all bands and valleys, is 46.4 mₑ. At the edge's own wavevector, the next band lies 0.14 eV higher. Among the states within 0.1 eV of the edge, that vertical distance falls to about 0.08 eV.", "With spin–orbit coupling the conduction bottom is at Γ, so the electrons' masses may differ from these.", "The gap of these bands, 1.49 eV, is well under HSE06's with spin–orbit coupling, 2.69, so their edges may be other states than the real ones, or have other shapes.", "The conduction band may be cerium's 4f, which r²SCAN misplaces."], "on_the_method": {"known_error": "We have no test on bands as narrow as its electrons', whose masses depend strongly on the functional, and whose real carriers often hop as small polarons."}}, "run_times": {"this_property": ["r²SCAN+rVV10 single point with band energies, 5 runs (8 atoms, 45 k-points): from 6 s (bands at 84 k-points) to 13 s (bands at 320 k-points) on 16 vCPUs, summing to 52 s.", "r²SCAN+rVV10 single point with band energies (8 atoms, 45 k-points, bands at 2 k-points): 9 s on 4 vCPUs (Intel Xeon).", "BoltzTraP2, band interpolation and Boltzmann transport (8 atoms, 11 bands, 589 irreducible k-points): 8 s on 4 vCPUs (AMD EPYC).", "Together these used 15 vCPU-minutes."]}}